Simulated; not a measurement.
{"formula": "ZnMnSiO4", "space_group": "Cmcm", "property": "orbital make-up of the electronic states", "method": {"name": "r²SCAN+U (U = 1.7 eV on Mn), with Löwdin's projections of the states", "program": "our DFT code", "known_error": "In our tests on eleven compounds of Cr to Ni, VASP's U, which acts on other orbitals than our DFT code's, gave the d states 1 to 9 points more of the valence edge, in one made the lowest empty state another band's, and moved the d states' centre up by up to 0.4 eV and the anion's p down by up to 0.6 in the five where those were compared, while another choice of orbitals often changes a share by 10 to 60% of itself."}, "notes": ["Our DFT code projects the states on free atoms' orbitals, made orthogonal by Löwdin's method, and our own script averages over energy, so counts and shares are approximate.", "A shell's centre is the mean energy of the middle 80% of its filled states, over all its element's atoms, and its marks are the means around their 10% and 90% points. Its count includes its share of the bonds, so a formally empty shell has one too.", "What a shell has below the lowest energy that is counted, as in the 2s bands of N, O and F, is left out, so its count can be short.", "In our tests against measurement (in arXiv:1505.05245 and arXiv:2007.11150), r²SCAN put the d states of Zn and Cd 1.6 to 3.2 eV too high.", "Energies are from the valence-band top, and states are counted down to −12 eV, or −17 for Zn 3d. A shell may have gaps between its marks, so its centre is a mean and needn't be a level. Weight in a distant band can pull a mark far out, and the centre too.", "The U lowers the filled states of the shell that it acts on and raises the empty ones, so these figures depend on its size.", "The shares of the highest filled and the lowest empty state are means over any states that are degenerate with them. Those within 0.3 eV can differ, since a flatter band nearby can outweigh that state.", "The remaining notes are on the crystal's structure and ground state.", "In our tests on oxides of divalent Mn or Ni, the gap in r²SCAN with a U was mostly too narrow, by up to 1.8 eV.", "r²SCAN+U can choose the wrong magnetic order, or give one to a crystal that really has none."], "caution": "Some of these results are doubtful; see the notes after them.", "values": {"filled_shells": {"Zn 3d": {"electrons_per_atom": 9.9, "centre_eV": -5.81, "lower_mark_eV": -6.8, "upper_mark_eV": -3.6}, "Mn 3d": {"electrons_per_atom": 5.2, "centre_eV": -2.26, "lower_mark_eV": -5.0, "upper_mark_eV": -0.3}, "Si 3p": {"electrons_per_atom": 0.9, "centre_eV": -5.67, "lower_mark_eV": -7.1, "upper_mark_eV": -3.0}, "O 2p": {"electrons_per_atom": 5.2, "centre_eV": -4.15, "lower_mark_eV": -7.1, "upper_mark_eV": -1.8}}, "shares_within_0.3_eV_of_the_valence_band_top_percent": {"Mn 3d": 54, "O 2p": 40, "Zn 3d": 1, "Si 3p": 1, "the rest": 4}, "shares_within_0.3_eV_of_the_conduction_band_bottom_percent": {"O 2p": 5, "Si 3p": 1, "Zn 3d": 1, "Mn 3d": 1, "the rest": 92}, "shares_of_the_highest_filled_state_percent": {"O 2p": 50, "Mn 3d": 47, "Zn 3d": 1, "the rest": 2}, "shares_of_the_lowest_empty_state_percent": {"O 2p": 2, "Si 3p": 1, "Zn 3d": 1, "Mn 3d": 1, "the rest": 95}}, "structure": {"cell": {"a": 5.738, "b": 8.728, "c": 6.126}, "sites": [["Zn", "4c", 0, 0.3364, 0.25], ["Mn", "4a", 0, 0, 0], ["Si", "4c", 0, 0.6446, 0.25], ["O", "8f", 0, 0.2467, 0.5349], ["O", "8g", 0.2237, 0.5247, 0.25]], "relaxed_in": "r²SCAN+U (U = 1.7 eV on Mn)", "starting_structure": "a calculated one from the Alexandria database"}, "ground_state": {"method": "r²SCAN+U", "program": "our DFT code", "energy_above_hull_meV_per_atom": 28, "magnetic_order": "antiferromagnetic"}, "notes_on_the_results": {"notes": ["The rest of the states lies in shells that aren't named, such as most elements' outer s, or in no orbital, as between the atoms. At the conduction-band bottom it is so large that the named shells are a poor description. Most metals' empty p shells aren't projected on, so their neighbours' counts and shares take in part of that weight."]}, "run_times": {"this_property": ["Our DFT code, r²SCAN+U single point with density of states (14 atoms, 144 k-points, 1,296-point k-mesh for the density of states, spin-polarised): 56 s on 16 vCPUs (AMD EPYC)."]}}